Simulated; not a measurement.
{"formula": "Nb4FeRu5", "space_group": "C2/m", "property": "electric field gradients and quadrupole couplings", "method": {"name": "r²SCAN", "program": "dft", "known_error": "In our tests on 74 crystals, none a known magnet or with a U, 83 quadrupole couplings lay typically 10% from the measured ones, but small ones can be far off, and in four salts with nearly degenerate d orbitals Fe's Mössbauer splittings were mostly 1.6 to 3 times too large."}, "notes": ["The gradients are for atoms at rest. Vzz is the tensor's principal value of largest size. A coupling is the size of eQVzz/h, for the isotope's tabulated quadrupole moment Q (Stone, IAEA, INDC(NDS)-0833, 2021). A site's number counts its element's sites in the structure's order.", "The gradients are those of the magnetic state, whose order, uneven filling of the orbitals or slight distortion can give a site a gradient or an asymmetry that the structure's symmetry forbids. Where it makes a site's atoms differ, the largest is given. An NQR line leaves out the hyperfine field of that order, which would split it.", "The remaining notes are on the crystal's structure and ground state.", "r²SCAN puts the magnetic metals Cr, Fe and Co too low in energy beside many of their compounds, so one that has been made can seem unstable, most of all where that element is among its competing phases.", "r²SCAN can give a metal moments that are too large, or that the real one lacks, and can choose the wrong order."], "caution": "Some of these results are doubtful; see the notes after them.", "values": {"sites": {"Nb1": {"Vzz_1e21_V_per_m2": -3.41, "asymmetry": 0.22, "Vzz_axis": "along b", "isotope": "93Nb", "quadrupole_coupling_size_MHz": 26.3, "highest_NQR_line_MHz": 4.37}, "Nb2": {"Vzz_1e21_V_per_m2": -1.86, "asymmetry": 0.81, "Vzz_axis": "towards a neighbouring Ru", "isotope": "93Nb", "quadrupole_coupling_size_MHz": 14.4, "highest_NQR_line_MHz": 2.26}, "Fe": {"Vzz_1e21_V_per_m2": 2.39, "asymmetry": 0.65}, "Ru1": {"Vzz_1e21_V_per_m2": 3.12, "asymmetry": 0.09, "isotope": "101Ru", "quadrupole_coupling_size_MHz": 34.7, "highest_NQR_line_MHz": 10.4}, "Ru2": {"Vzz_1e21_V_per_m2": -5.22, "asymmetry": 0.45, "isotope": "101Ru", "quadrupole_coupling_size_MHz": 58.1, "highest_NQR_line_MHz": 16.8}, "Ru3": {"Vzz_1e21_V_per_m2": 5.51, "asymmetry": 0.02, "isotope": "101Ru", "quadrupole_coupling_size_MHz": 61.3, "highest_NQR_line_MHz": 18.4}}}, "structure": {"cell": {"a": 14.391, "b": 4.284, "c": 5.337, "beta": 112.36}, "sites": [["Nb", "4i", 0.1955, 0, 0.1253], ["Nb", "4i", 0.4193, 0, 0.6629], ["Fe", "2a", 0, 0, 0], ["Ru", "2c", 0, 0, 0.5], ["Ru", "4i", 0.2025, 0, 0.6146], ["Ru", "4i", 0.3829, 0, 0.1394]], "relaxed_in": "r²SCAN", "starting_structure": "a calculated one from the Alexandria database"}, "ground_state": {"method": "r²SCAN", "program": "dft", "energy_above_hull_meV_per_atom": 52, "magnetic_order": "ferromagnetic"}, "notes_on_the_results": {"notes": ["By Löwdin's projections, Nb1's d orbitals hold 4.19 electrons, and dxy + dx²−y² − (dxz + dyz)/2 − dz² is −0.04, with z along the axis of Vzz; Nb2's d orbitals hold 4.17 electrons, and dxy + dx²−y² − (dxz + dyz)/2 − dz² is −0.06, with z along the axis of Vzz. These counts move charge from anions to cations, so they compare only between sites with like neighbours, and to about 0.03 electron. A positive imbalance makes Vzz more positive, but uneven p orbitals, which aren't counted, often outweigh it.", "At Fe, Ru1, Ru2 and Ru3, a coarser mesh of k-points may change the gradient by up to a quarter, or by 0.04 × 10²¹ V/m² where it is small.", "Where the asymmetry is near 1, Vzz's sign and axis say little."]}, "run_times": {"this_property": ["r²SCAN single point with electric field gradients, 2 runs (10 atoms, spin-polarised): 96 s (1,296 k-points) and 3.1 min (2,560 k-points) on 16 vCPUs (AMD EPYC).", "r²SCAN single point (10 atoms, 576 k-points, spin-polarised): 67 s on 16 vCPUs (AMD EPYC).", "Together these used 93 vCPU-minutes."]}}